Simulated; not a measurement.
{"formula": "SrPuO5", "space_group": "C2/c", "property": "magnetic ground state among collinear orders", "method": {"name": "r²SCAN", "program": "dft", "known_error": "On compounds of Ce, Yb and the actinides in our tests, it told rightly whether a magnet has a net moment or is an antiferromagnet in 29 of 41, and gave moments to 30 of 43 that have no magnetic order."}, "notes": ["The moments are spins alone, and a site's is that within a sphere whose radius is about 0.4 of its atom's shortest bond.", "A label such as O1 counts that element's sites, in the structure's order.", "The values leave out spin–orbit coupling.", "The ground state's two gaps alone don't show whether spin–orbit coupling has inverted the bands.", "With spin–orbit coupling a gap in r²SCAN is usually too narrow, unless the bands are inverted, so it needn't be nearer the real one than the gap without."], "caution": "Some of these results are doubtful; see the notes after them.", "structure": {"cell": {"a": 9.599, "b": 6.675, "c": 8.342, "beta": 115.71}, "sites": [["Sr", "4e", 0, 0.4539, 0.25], ["Pu", "4a", 0, 0, 0], ["O", "4e", 0, 0.0798, 0.25], ["O", "8f", 0.0015, 0.2816, 0.9691], ["O", "8f", 0.211, 0.0078, 0.6053]], "relaxed_in": "r²SCAN", "starting_structure": "a calculated one from the Alexandria database"}, "values": {"magnetic_order": "ferrimagnetic", "kind_of_order_is_decided_in_this_method": true, "net_moment_μB_per_formula_unit": 0.0, "site_moments_μB": {"Pu": 0.1, "O1": -0.05}, "list_of_orders": [{"order": "weak moments", "energy_meV_per_magnetic_atom": 0}, {"order": "no moments", "energy_meV_per_magnetic_atom": 19.8}]}, "ground_state": {"method": "r²SCAN", "program": "dft", "energy_above_hull_meV_per_atom": 200}, "notes_on_the_results": {"notes": ["By their coarse meshes of k-points, the list's energies can be several meV off.", "The pairs that O bridges at over 140° are Pu–O–Pu at 4.17 Å (151°). The sites' moments are cancelled by an opposed spin that is spread over the other atoms and between them.", "This is the lowest state found from two collinear starts. The list's distances and energies, per Pu, are from rougher runs with fewer k-points, on the structure relaxed from parallel spins. With the two compared states relaxed and with the full k-points, the best other state whose large spins aren't parallel, which has no moments, lies 17.2 meV per Pu higher.", "Where a spin is spread over several atoms, as here, the gap in r²SCAN was typically about half of HSE06's in our tests."]}}